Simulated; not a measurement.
{"formula": "Am6MoO12", "space_group": "R-3", "property": "magnetic ground state among collinear orders", "method": {"name": "r²SCAN", "program": "dft", "known_error": "On compounds of Ce, Yb and the actinides in our tests, it told rightly whether a magnet has a net moment or is an antiferromagnet in 29 of 41, and gave moments to 30 of 43 that have no magnetic order."}, "notes": ["The moments are spins alone, and a site's is that within a sphere whose radius is about 0.4 of its atom's shortest bond. That holds only a third to three quarters of a 4d or 5d ion's spin.", "A label such as O1 counts that element's sites, in the structure's order.", "The values with spin–orbit coupling rest on a further run, with no atom moved and the spins started along c. All the others leave it out.", "The polarisation is averaged over about 0.1 eV.", "Nearly all the compounds of Am from which the hull is built are copies of like elements' compounds, so a missing competing phase is likelier than usual.", "A partly filled 5f shell has several states in r²SCAN, and a calculation can end in one that is up to 0.1 eV per atom above the lowest, with another gap and another ranking of the magnetic orders. In our tests against measurement, r²SCAN bound trivalent americium too weakly, by about 0.8 eV for each Am atom, and tetravalent by 0.4. So it can make americium divalent where it really isn't.", "The moments on americium are the spins alone, without the orbital moment. In trivalent americium, the usual kind, the orbital moment cancels the spin, so americium may really have no moment.", "Without a U, r²SCAN can turn an insulating oxide or halide with moments into a metal.", "r²SCAN can give a metal moments that are too large, or that the real one lacks, and can choose the wrong order."], "caution": "Some of these results are doubtful; see the notes after them.", "values": {"magnetic_order": "ferromagnetic", "kind_of_order_is_decided_in_this_method": true, "net_moment_μB_per_formula_unit": 36.0, "magnetisation_T": 1.52, "site_moments_μB": {"Am": 5.27, "Mo": 0.34, "O1": -0.1}, "spin_polarisation_at_fermi_level_percent": 100, "whole_band_gap_of_the_insulating_spin_eV": 3.69, "with_spin_orbit": {"sizes_of_spin_moments_μB": {"Am": 5.06, "Mo": 0.41}, "net_spin_moment_μB_per_formula_unit": 35.0}, "without_it_on_the_same_k_points": {"sizes_of_spin_moments_μB": {"Am": 5.27, "Mo": 0.34}, "net_spin_moment_μB_per_formula_unit": 36.0}, "list_of_orders": [{"order": "parallel spins", "energy_meV_per_magnetic_atom": 0}, {"order": "spins opposed in none of the Am–Am pairs at 3.64 Å and half at 3.72 Å", "energy_meV_per_magnetic_atom": 11.4}, {"order": "spins opposed in none of the Am–Am pairs at 3.64 Å and all at 3.72 Å", "energy_meV_per_magnetic_atom": 19.7}, {"order": "spins opposed in 1/3 of the Am–Am pairs at 3.64 Å and none at 3.72 Å", "energy_meV_per_magnetic_atom": 25}, {"order": "spins opposed in all of the Am–Am pairs at 3.64 Å and none at 3.72 Å", "energy_meV_per_magnetic_atom": 37}]}, "structure": {"cell": {"a": 9.981, "c": 9.629}, "sites": [["Am", "18f", 0.0485, 0.2573, 0.653], ["Mo", "3a", 0, 0, 0], ["O", "18f", 0.0339, 0.2259, 0.4015], ["O", "18f", 0.0409, 0.1835, 0.8923]], "relaxed_in": "r²SCAN", "starting_structure": "a guess, made by putting other elements into another crystal's structure, with its cell estimated from like compounds, by learned potentials and a fit to DFT's volumes"}, "ground_state": {"method": "r²SCAN", "program": "dft", "energy_above_hull_meV_per_atom": 0}, "notes_on_the_results": {"notes": ["By their coarse meshes of k-points, the list's energies can be several meV off.", "This is the lowest state found from 11 collinear starts. The list's distances and energies, per Am, are from rougher runs with fewer k-points, on the structure relaxed from parallel spins. With the two compared states relaxed and with the full k-points, the best other state of short period (spins opposed in none of the pairs at 3.64 Å and all at 3.72 Å) lies 18.6 meV per Am higher. An order that turns over less often, as with two layers up and two down, or unevenly, as with one spin in four, lies closer to parallel spins, at +10.7 meV per Am with the full k-points, but isn't counted as the best other state. The gap depends on the magnetic order: on the k-points of the final runs in r²SCAN, an order with opposed spins at +18.6 meV per Am has a gap of about 0.4 eV, where the given order has none. The list leaves out further states, from +26 up.", "It is a half-metal, with its gap in the minority spin. r²SCAN puts the filled 5f levels of americium too high and the empty ones too low, which can close a gap, and then makes its magnetic order and spin polarisation unreliable.", "Spin–orbit coupling takes the ground state's density of states at the Fermi level from 0.08 to 0.16 per eV per atom."]}}